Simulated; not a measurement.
{"formula": "La3AmZr4O14", "space_group": "R-3m", "property": "refractive index and optical absorption", "method": {"name": "r²SCAN by independent particles, moved to HSE06's gap, without excitons, local fields, phonons or spin–orbit coupling", "program": "dft", "known_error": "We have no test on magnets, and in our tests on 54 other crystals with direct gaps over 1.2 eV, it missed the refractive index measured below the gap by 3% on average."}, "notes": ["Spin–orbit coupling, which is left out, splits a partly filled f shell, and may change the gap and this spectrum markedly.", "The onsets share the error of HSE06's gap. We have no test on such magnets, and in our tests on four magnetic dioxides of actinides HSE06 missed the measured gap by 0.3 eV on average.", "The remaining notes are on the crystal's structure and ground state.", "Nearly all the compounds of Am from which the hull is built are copies of like elements' compounds, so a missing competing phase is likelier than usual.", "A partly filled 5f shell has several states in r²SCAN, and a calculation can end in one that is up to 0.1 eV per atom above the lowest, with another gap and another ranking of the magnetic orders. In our tests against measurement, r²SCAN bound trivalent americium too weakly, by about 0.8 eV for each Am atom, and tetravalent by 0.4. So it can make americium divalent where it really isn't.", "The ground state's moments on americium are the spins alone, without the orbital moments that spin–orbit coupling brings. In trivalent americium, the usual kind, the orbital moment cancels the spin, so americium may really have no moment.", "r²SCAN puts the filled 5f levels of americium too high and the empty ones too low, so the real gap may be much wider than r²SCAN's, as it was by 1.5 to 2 eV in our tests of three dioxides.", "With spin–orbit coupling a gap in r²SCAN is usually too narrow, so it needn't be nearer the real one than the gap without.", "r²SCAN can choose the wrong magnetic order, or give one to a crystal that really has none."], "caution": "Some of these results are doubtful; see the notes after them.", "structure": {"cell": {"a": 7.62, "c": 18.666}, "sites": [["La", "9d", 0.5, 0, 0.5], ["Am", "3a", 0, 0, 0], ["Zr", "3b", 0, 0, 0.5], ["Zr", "9e", 0.5, 0, 0], ["O", "6c", 0, 0, 0.1222], ["O", "18h", 0.1381, 0.8619, 0.444], ["O", "18h", 0.1389, 0.8611, 0.694]], "relaxed_in": "r²SCAN", "starting_structure": "a guess, made by putting other elements into another crystal's structure, with its cell estimated from like compounds, by learned potentials and a fit to DFT's volumes"}, "values": {"refractive_index_at_long_wavelengths": 1.95, "electronic_permittivity": 3.82, "refractive_index_at_589_nm": 1.98, "refractive_index_at_589_nm_by_polarisation": {"across c": 1.98, "along c": 1.99}, "birefringence_at_long_wavelengths": 0.008, "birefringence_at_589_nm": 0.008, "abbe_number": 52, "onset_of_direct_absorption_at_1_per_μm_eV": 3.55, "onset_above_band_gap_eV": 0.06, "onset_of_direct_absorption_at_10_per_μm_eV": 6.42, "direct_absorption_at_589_nm_per_μm": 0, "efficiency_of_an_ideal_solar_cell_0.5_μm_thick_by_direct_absorption_percent": 0.4}, "ground_state": {"method": "r²SCAN", "program": "dft", "energy_above_hull_meV_per_atom": 1, "magnetic_order": "ferromagnetic", "kind_of_order_is_decided_in_this_method": false}, "notes_on_the_results": {"notes": ["Every transition is moved up by 2.63 eV, which makes the least direct gap 3.53 eV, as in HSE06. The band gap in HSE06 is 3.48 eV, and without phonons nothing is absorbed between the two.", "The transition across r²SCAN's least direct gap, at Γ, is forbidden or nearly so: its Kane energy 2|p|²/m is under 0.01 eV. No transition at that point up to 3.0 eV higher has a mean Kane energy of 1 eV.", "The polarisations' onsets lie close together: their spread, from where one reaches 1 per μm to where all do, is 0.02 eV.", "Up to 11 eV, the mean ε₂, smoothed by 0.1 eV, has peaks of 0.63 at 6.4 eV, 0.61 at 7.0 eV and 6.8 at 8.9 eV.", "The shift exceeds the gap that it corrects, so the strength of the absorption near the edge is uncertain. Where that absorption is strong, the index is uncertain too, even at long wavelengths. In a magnet one shift for all transitions is crude, and those within an ion's own shell, which colour many such crystals, are missing. With Am, spin–orbit coupling could lower the edge by anything from almost nothing to about 1.2 eV, and no value from this spectrum is corrected for that. If p, d or f levels of Am form a band edge, spin–orbit coupling mixes them, which can brighten a weak or forbidden transition, though not one that parity forbids. r²SCAN misplaces the f levels of La and Am, so the transitions from or to them are unreliable.", "The remaining notes are on the crystal's structure and ground state.", "The magnetic order is undecided, since the lowest states are too close to rank with confidence. The spins lie 7.6 Å or more apart and hardly couple, so they would be paramagnetic at all but the lowest temperatures."]}, "run_times": {"this_property": ["HSE06 single point with band energies, 2 runs (22 atoms, 3×3×3 k-mesh, bands at 4 k-points, spin-polarised): 5.4 to 6.3 min each on 16 vCPUs (Intel Xeon).", "PBEsol+U single point, 2 runs (22 atoms, 2×2×2 k-mesh, spin-polarised): 21 to 25 s each on 4 vCPUs (Intel Xeon).", "PBEsol+U search for the lowest filling of the orbitals (22 atoms, 2×2×2 k-mesh, spin-polarised, light settings): 28 s on 4 vCPUs (Intel Xeon).", "r²SCAN single point with independent-particle optics, 2 runs (22 atoms, 128 k-points, spin-polarised): 27 s (1 k-point for the optics, 97 empty bands) and 49 min (135 empty bands, k·p interpolation between the k-points) on 16 vCPUs.", "Together these used 16 vCPU-hours."]}}